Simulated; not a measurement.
{"formula": "YRh3B2", "space_group": "P6/mmm", "property": "shifts of the vibrations at Γ with pressure", "method": {"name": "harmonic modes at Γ, from force constants by perturbation theory in r²SCAN, in cells with 2% less and more volume, with the shape and atoms relaxed", "program": "The DFT code, with our own scripts for the modes and their slopes", "known_error": "In our only test on a metal, Sb, the slope was nearly twice the measured one, while in 14 insulators without moments, half of 62 measured slopes, all under 10 cm⁻¹ per GPa, were met within 0.4."}, "notes": ["A Grüneisen parameter is −d ln ν/d ln V, and a slope is that times the frequency over the bulk modulus, both at zero pressure and 0 K.", "In our tests, two codes' Grüneisen parameters differed by up to 0.15 for lines above 170 cm⁻¹, and mostly by up to 0.4 for those from 90 to 150, and none under 90 was compared. For a line near 90 cm⁻¹ that pressure softens fast, they were −5.9 and −4.4.", "In our tests on 20 non-magnetic metals in r²SCAN, 1.5 times the k-points along each axis changed the highest line's Grüneisen parameter by 3% or less in 18, and by 10 and 14% in the other two.", "The k-points can move a metal's low modes far: in our tests a denser mesh raised one by half in one metal, and made a large imaginary one real in another."], "caution": "Some of these results are doubtful; see the notes after them.", "structure": {"cell": {"a": 5.394, "c": 3.114}, "sites": [["Y", "1a", 0, 0, 0], ["Rh", "3g", 0.5, 0, 0.5], ["B", "2c", "1/3", "2/3", 0]], "relaxed_in": "r²SCAN", "starting_structure": "a calculated one from the Materials Project"}, "values": {"highest_mode_slope_cm-1_per_GPa": 5.7, "highest_mode_gruneisen_parameter": 2.18, "least_gruneisen_parameter_of_modes_from_50_cm-1": 0.2, "modes": [{"frequency_cm-1": 96, "symmetry": "B1u", "allowed_in": "neither Raman nor infrared", "gruneisen_parameter": 0.2, "slope_cm-1_per_GPa": 0.1, "kinetic_energy_and_motion": "Rh 100%"}, {"frequency_cm-1": 114, "symmetry": "E2u", "allowed_in": "neither Raman nor infrared", "gruneisen_parameter": 3.7, "slope_cm-1_per_GPa": 1.9, "kinetic_energy_and_motion": "Rh 100%"}, {"frequency_cm-1": 127, "symmetry": "E1u", "allowed_in": "infrared", "gruneisen_parameter": 3.1, "slope_cm-1_per_GPa": 1.8, "kinetic_energy_and_motion": "Y 76%, Rh 20%"}, {"frequency_cm-1": 133, "symmetry": "A2u", "allowed_in": "infrared", "gruneisen_parameter": 1.7, "slope_cm-1_per_GPa": 1.0, "kinetic_energy_and_motion": "Y 79%, Rh 20%"}, {"frequency_cm-1": 156, "symmetry": "E1u", "allowed_in": "infrared", "gruneisen_parameter": 5.3, "slope_cm-1_per_GPa": 3.7, "kinetic_energy_and_motion": "B 64%, Rh 33%"}, {"frequency_cm-1": 271, "symmetry": "E1u", "allowed_in": "infrared", "gruneisen_parameter": 3.52, "slope_cm-1_per_GPa": 4.2, "kinetic_energy_and_motion": "Rh 73%, B 26%"}, {"frequency_cm-1": 316, "symmetry": "B2u", "allowed_in": "neither Raman nor infrared", "gruneisen_parameter": 1.96, "slope_cm-1_per_GPa": 2.8, "kinetic_energy_and_motion": "Rh 100%"}, {"frequency_cm-1": 461, "symmetry": "A2u", "allowed_in": "infrared", "gruneisen_parameter": 3.25, "slope_cm-1_per_GPa": 6.7, "kinetic_energy_and_motion": "B 93%; stretches Rh–B"}, {"frequency_cm-1": 495, "symmetry": "E2g", "allowed_in": "Raman", "gruneisen_parameter": 1.68, "slope_cm-1_per_GPa": 3.7, "kinetic_energy_and_motion": "B 100%; stretches Rh–B"}, {"frequency_cm-1": 588, "symmetry": "B1g", "allowed_in": "neither Raman nor infrared", "gruneisen_parameter": 2.18, "slope_cm-1_per_GPa": 5.7, "kinetic_energy_and_motion": "B 100%; stretches Rh–B"}], "bulk_modulus_GPa": 225, "percent_change_of_axes_for_1_percent_of_volume": {"a": 0.31, "c": 0.37}}, "ground_state": {"method": "r²SCAN", "program": "dft", "energy_above_hull_meV_per_atom": 2, "magnetic_order": "none"}, "notes_on_the_results": {"notes": ["If it's really a metal, free electrons largely hide the infrared lines.", "A separate calculation of its harmonic spectrum, by frozen waves, found no imaginary mode at its own wavevectors."]}, "run_times": {"this_property": ["r²SCAN relaxation in a fixed cell, 5 runs (6 atoms, 1,296 k-points, 1 step): 9 to 11 s each on 4 vCPUs (AMD EPYC), summing to 48 s.", "r²SCAN DFPT Γ-point phonons with their ground state, 3 runs (6 atoms, 1,296 k-points): 3.4 to 3.7 min each on 16 vCPUs (AMD EPYC), summing to 11 min.", "Together these used 2.9 vCPU-hours."]}}